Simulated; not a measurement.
{"formula": "AlCrSbO6", "space_group": "P4_2nm", "property": "relaxed structure and formation energy", "method": {"name": "r²SCAN+U (U = 1 eV on Cr)", "program": "dft", "known_error": "On oxides and halides with a U in our tests, it missed measured formation enthalpies by 0.03 eV per atom and volumes by 1% on average. Its competing phases and elements may have used any of our builds. Put on one zero, their energies agreed within 0.13 meV per atom in nine of ten, but about one magnetic run in fifty ended in another state."}, "notes": ["A learned potential took the relaxation's first steps, and DFT finished it. No distortion of lower symmetry was looked for, except any that an order of spins or orbitals brings, so the crystal may be unstable against one.", "The values with spin–orbit coupling rest on a further run, with no atom moved and the spins started along c. All the others leave it out.", "The hull is built from a list of measured and predicted phases of these elements, in the same method. Most of those were relaxed by a learned potential and then loosely by DFT, which in a few left the potential's cell as it was.", "The energies of the metals with a U, and of O₂, F₂ and Cl₂, each have a shift that is fitted to measured formation enthalpies.", "A label such as O1 counts that element's sites, in the structure's order.", "The formation energy is relative to fcc Al, Cr's fitted energy, rhombohedral Sb and O₂'s fitted energy.", "Our list of phases has no other structure of this formula, so none was compared.", "Its gap is called direct or indirect in the zone of the magnetic cell, which is twice as large as the crystal's primitive cell and folds its bands.", "r²SCAN+U can choose the wrong magnetic order, or give one to a crystal that really has none."], "caution": "Some of these results are doubtful; see the notes after them.", "values": {"formation_energy_eV_per_atom": -2.28, "energy_above_hull_meV_per_atom": 21, "band_gap_eV": 0.74, "gap_is_direct": false, "least_direct_gap_eV": 0.91, "density_g_per_cm3": 5.5, "volume_Å3_per_atom": 9.95, "magnetic_order": "antiferromagnetic", "kind_of_order_is_decided_in_this_method": true, "net_moment_μB_per_formula_unit": 0.0, "formation_energy_with_spin_orbit_eV_per_atom": -2.276, "band_gap_with_spin_orbit_eV": 0.74, "dimensions_of_bonding": 3, "is_polar": true, "nearest_neighbours_Å": {"Al–O": 1.89, "Cr–O": 1.9, "Sb–O": 1.97}, "neighbours": {"Al": "6 O (2 at 1.89, 2 at 1.90 and 2 at 1.93 Å) [AlO₆ octahedron, angles 79 to 99°]", "Cr": "6 O (2 at 1.90, 2 at 1.92 and 2 at 1.93 Å) [CrO₆ octahedron, angles 77 to 100°]", "Sb": "6 O (2 at 1.97, 2 at 1.98 and 2 at 1.99 Å) [SbO₆ octahedron, angles 79 to 101°]", "O1": "1 Al at 1.89 Å, 1 Cr at 1.92 Å and 1 Sb at 1.97 Å", "O2": "1 Cr at 1.90 Å, 1 Al at 1.93 Å and 1 Sb at 1.99 Å", "O3": "1 Al at 1.90 Å, 1 Cr at 1.93 Å and 1 Sb at 1.98 Å"}, "shortest_distances_of_other_pairs_Å": {"Al–Cr": 2.95, "Cr–Sb": 2.97, "Al–Sb": 2.99}, "lowest_mixture_of_other_formulas": [{"formula": "AlSbO4", "space_group": "I4_1md", "share_of_atoms": 0.667, "formation_energy_eV_per_atom": -2.412, "structure_is_from": "OQMD"}, {"formula": "CrO2", "space_group": "P4_2/mnm", "share_of_atoms": 0.333, "formation_energy_eV_per_atom": -2.077, "structure_is_from": "the Materials Project"}], "energy_above_that_mixture_meV_per_atom": 21}, "structure": {"cell": {"a": 4.482, "c": 8.913}, "sites": [["Al", "2a", 0, 0, 0], ["Cr", "2a", 0, 0, 0.3313], ["Sb", "2a", 0, 0, 0.6642], ["O", "4c", 0.1893, 0.1893, 0.1632], ["O", "4c", 0.1998, 0.1998, 0.8365], ["O", "4c", 0.2001, 0.2001, 0.494]], "relaxed_in": "r²SCAN+U (U = 1 eV on Cr)", "before_relaxation": {"source": "a calculated one from the Alexandria database", "space_group": "P4_2nm", "cell": {"a": 4.543, "c": 9.031}, "sites": [["Al", "2a", 0, 0, 0], ["Cr", "2a", 0, 0, 0.3314], ["Sb", "2a", 0, 0, 0.6644], ["O", "4c", 0.1888, 0.1888, 0.1625], ["O", "4c", 0.1981, 0.1981, 0.8372], ["O", "4c", 0.2004, 0.2004, 0.4945]]}}, "notes_on_the_results": {"notes": ["Through its 6 O, Al shares edges with 1 Cr and 1 Sb, and corners with 4 Cr and 4 Sb. Through its 6 O, Cr shares edges with 1 Al and 1 Sb, and corners with 4 Al and 4 Sb. Through its 6 O, Sb shares edges with 1 Al and 1 Cr, and corners with 4 Al and 4 Cr.", "The relaxed crystal is itself among the listed phases, one from Alexandria.", "Occupations of the d shells' natural orbitals, out of 1 for each spin, with U = 1 eV on Cr: Cr, majority 0.98 × 2, 0.39, 0.38 × 2 and minority 0.32 × 2, 0.19, 0.14, 0.08.", "The electrons with a U may settle in several states, and this is the lowest that a search found in this cell.", "In our tests on oxides of tetravalent or pentavalent Cr, so narrow a gap in r²SCAN with a U was typically a quarter of HSE06's. So it may be several times too narrow, though the only one that we could set against measurement was too wide."]}, "run_times": {"relaxation_and_ground_state": ["The learned potential PET-OMat, first guess at the structure, which DFT may not use (18 atoms): 14 s on 4 vCPUs (Intel Xeon).", "r²SCAN+U single point, 12 runs: from 10 s (18 atoms, 100 k-points, light settings) to 36 s (18 atoms, 216 k-points, spin-polarised) on 4 vCPUs (AMD EPYC), summing to 4.6 min.", "r²SCAN+U single point, 8 runs (spin-polarised): from 8 s (36 atoms, 75 k-points, light settings) to 56 s (36 atoms, 144 k-points) on 16 vCPUs (AMD EPYC), summing to 3.1 min.", "r²SCAN+U search for the lowest filling of the orbitals, 2 runs (spin-polarised, light settings): 17 s (36 atoms, 9 k-points) and 48 s (18 atoms, 18 k-points) on 4 vCPUs (AMD EPYC).", "r²SCAN+U relaxation (18 atoms, 100 k-points, spin-polarised, 5 steps): 15 s on 16 vCPUs (AMD EPYC).", "r²SCAN+U single point with band energies, 3 runs (36 atoms, spin-polarised): from 22 s (32 k-points, bands at 10 k-points) to 52 s (144 k-points, bands at 38 k-points) on 16 vCPUs (AMD EPYC), summing to 1.9 min.", "r²SCAN+U+SOC single point with band energies (36 atoms, 32 k-points, bands at 10 k-points): 2.9 min on 16 vCPUs (AMD EPYC).", "Together these used 2.6 vCPU-hours."]}}